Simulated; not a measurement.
{"formula": "Rb2CaHgBr6", "space_group": "P2_1/c", "property": "relaxed structure and formation energy", "method": {"name": "r²SCAN+rVV10", "program": "dft"}, "notes": ["A learned potential took the relaxation's first steps, and DFT finished it. No distortion of lower symmetry was looked for, except any that an order of spins or orbitals brings, so the crystal may be unstable against one.", "The values with spin–orbit coupling rest on a further run, with no atom moved. All the others leave it out.", "The hull is built from a list of measured and predicted phases of these elements, in the same method. Most of those were relaxed by a learned potential and then loosely by DFT, which in a few left the potential's cell as it was.", "A label such as Br1 counts that element's sites, in the structure's order.", "The formation energy is relative to bcc Rb, fcc Ca, solid Hg and solid Br₂.", "Our list of phases has no other structure of this formula, so none was compared.", "The gap of a halide in r²SCAN+rVV10 is typically 25 to 35% too narrow, by our tests.", "With spin–orbit coupling a gap in r²SCAN+rVV10 is usually too narrow, so it needn't be nearer the real one than the gap without."], "values": {"formation_energy_eV_per_atom": -1.657, "energy_above_hull_meV_per_atom": 31, "cohesive_energy_eV_per_atom": 3.01, "band_gap_eV": 2.63, "gap_is_direct": false, "least_direct_gap_eV": 2.8, "density_g_per_cm3": 4.46, "volume_Å3_per_atom": 33.21, "magnetic_order": "none", "formation_energy_with_spin_orbit_eV_per_atom": -1.651, "band_gap_with_spin_orbit_eV": 2.52, "least_direct_gap_with_spin_orbit_eV": 2.72, "dimensions_of_bonding": 3, "is_polar": false, "nearest_neighbours_Å": {"Hg–Br": 2.79, "Ca–Br": 2.86, "Rb–Br": 3.41}, "neighbours": {"Rb": "8 Br at 3.41 to 3.75 Å [1 more Br at 4.25 Å]", "Ca": "6 Br (2 at 2.86, 2 at 2.87 and 2 at 2.89 Å) [CaBr₆ octahedron]", "Hg": "6 Br (2 at 2.79, 2 at 2.81 and 2 at 2.83 Å) [HgBr₆ octahedron]", "Br1": "1 Hg at 2.79 Å, 1 Ca at 2.86 Å and 2 Rb at 3.42 Å", "Br2": "1 Hg at 2.81 Å, 1 Ca at 2.89 Å and 3 Rb (1 at 3.41, 1 at 3.63 and 1 at 3.75 Å)", "Br3": "1 Hg at 2.83 Å, 1 Ca at 2.87 Å and 3 Rb (1 at 3.41, 1 at 3.63 and 1 at 3.70 Å)"}, "lowest_mixture_of_other_formulas": [{"formula": "RbCaBr3", "space_group": "Cmcm", "share_of_atoms": 0.5, "formation_energy_eV_per_atom": -2.219, "structure_is_by_analogy": true}, {"formula": "RbHgBr3", "space_group": "Pnma", "share_of_atoms": 0.5, "formation_energy_eV_per_atom": -1.157, "structure_is_by_analogy": true}], "energy_above_that_mixture_meV_per_atom": 31}, "structure": {"cell": {"a": 7.561, "b": 7.967, "c": 13.329, "beta": 124.18}, "sites": [["Rb", "4e", 0.2779, 0.0764, 0.7513], ["Ca", "2a", 0, 0, 0], ["Hg", "2d", 0.5, 0, 0.5], ["Br", "4e", 0.1709, 0.0064, 0.2534], ["Br", "4e", 0.2345, 0.6932, 0.0402], ["Br", "4e", 0.3508, 0.1982, 0.0404]], "relaxed_in": "r²SCAN+rVV10", "before_relaxation": {"source": "a calculated one from the Alexandria database", "space_group": "P2_1/c", "cell": {"a": 7.837, "b": 8.086, "c": 13.648, "beta": 124.95}, "sites": [["Rb", "4e", 0.2713, 0.0648, 0.7512], ["Ca", "2a", 0, 0, 0], ["Hg", "2d", 0.5, 0, 0.5], ["Br", "4e", 0.1707, 0.0128, 0.2536], ["Br", "4e", 0.2452, 0.7019, 0.0411], ["Br", "4e", 0.3406, 0.205, 0.0415]]}}, "notes_on_the_results": {"notes": ["Through its 6 Br, Ca shares corners with 6 Hg. Through its 6 Br, Hg shares corners with 6 Ca. That count leaves out Rb.", "No moments survive from a start with parallel spins.", "The band gap is indirect, from the zone-boundary point k = (0, 0.5, 0.5) to Γ. The least direct gap lies at Γ. Here k is in the reciprocal axes of the conventional cell."], "on_the_method": {"known_error": "On compounds with a large volume per atom in our tests, it missed measured formation enthalpies by 0.06 eV per atom and volumes by 1.7% on average. Its competing phases and elements may have used any of our builds. Put on one zero, their energies agreed within 0.13 meV per atom in nine of ten, but about one magnetic run in fifty ended in another state."}}, "run_times": {"relaxation_and_ground_state": ["The learned potential PET-MAD, first guess at the structure, which DFT may not use (20 atoms): 17 s on 4 vCPUs (Intel Xeon).", "r²SCAN+rVV10 single point, 2 runs (20 atoms): 5 s (18 k-points, spin-polarised) and 27 s (75 k-points) on 16 vCPUs.", "r²SCAN+rVV10 single point (20 atoms, 12 k-points): 17 s on 4 vCPUs (Intel Xeon).", "r²SCAN+rVV10 relaxation (20 atoms, 18 k-points, 5 steps): 6 s on 16 vCPUs (AMD EPYC).", "r²SCAN+rVV10 single point with band energies, 2 runs (20 atoms, 18 k-points): 10 s (bands at 56 k-points) and 11 s (bands at 69 k-points) on 16 vCPUs (AMD EPYC).", "r²SCAN+rVV10+SOC single point with band energies, 2 runs (20 atoms, 12 k-points): 33 s (bands at 12 k-points) and 43 s (with a search for the band edges over many further k-points) on 16 vCPUs (Intel Xeon).", "Together these used 38 vCPU-minutes."]}}